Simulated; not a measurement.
{"formula": "MnV4Se8", "space_group": "F-43m", "property": "dielectric response", "method": {"name": "r²SCAN finite displacements for the vibrations and the Born charges, by forces and Berry phases, and HSE06 perturbation theory for the electronic permittivity, at 0 K, in its magnetic order", "program": "dft", "known_error": "In our tests of this method on magnetic insulators in which HSE06 gave a value, most of them with a U, the electronic permittivity was typically 5% from the measured one (12 crystals, whose mean errors reached 10%), and the static one typically 7% (15, many measured at room temperature, whose mean errors reached 21%)."}, "notes": ["Perturbation theory here doesn't take r²SCAN with spin, so the electronic permittivity is HSE06's, on the same structure.", "The indices and the reflectance, at normal incidence, hold well below the gap and above the vibrations, and the polarisability is by Clausius and Mossotti's relation.", "Tensors have x along a and y in the plane of a and b, and a Born tensor is that of the atom at its site's listed position, with a row for each direction of the field. An element's sites are numbered in the structure's order.", "The listed frequencies are harmonic, at Γ and transverse, with each degenerate set given once. Stability away from Γ wasn't calculated.", "The static permittivity is for a cell that keeps its shape, so it leaves out any part from a piezoelectric strain.", "The remaining notes are on the crystal's structure and ground state.", "r²SCAN can choose the wrong magnetic order, or give one to a crystal that really has none."], "caution": "Some of these results are doubtful; see the notes after them.", "values": {"static_permittivity": 16.0, "electronic_permittivity": 14.7, "ionic_permittivity": 1.36, "refractive_index": 3.83, "principal_refractive_indices": [3.832, 3.832, 3.832], "birefringence": 0.0, "reflectance_below_the_gap": 0.343, "electronic_polarisability_Å3_per_formula_unit": 54.0, "static_permittivity_tensor": [[16.0, 0, 0], [0, 16.0, 0], [0, 0, 16.0]], "electronic_permittivity_tensor": [[14.7, 0, 0], [0, 14.7, 0], [0, 0, 14.7]], "born_charges_e": [{"site": "Mn", "mean": 2.18}, {"site": "V", "mean": 0.67, "tensor": [[0.67, 0.84, 0.84], [0.84, 0.67, 0.84], [0.84, 0.84, 0.67]]}, {"site": "Se1", "mean": -1.55, "tensor": [[-1.55, -0.05, -0.05], [-0.05, -1.55, -0.05], [-0.05, -0.05, -1.55]]}, {"site": "Se2", "mean": 0.33, "tensor": [[0.33, 0.02, 0.02], [0.02, 0.33, 0.02], [0.02, 0.02, 0.33]]}], "infrared_active_frequencies_cm-1": [107, 141, 165, 215, 249, 319], "permittivity_that_each_adds": [0.01, 0.13, 0.06, 0.84, 0.29, 0.03], "other_optical_frequencies_cm-1": [87, 131, 132, 148, 203, 224, 227, 228, 292], "highest_polar_longitudinal_frequency_cm-1": 320}, "structure": {"cell": {"a": 10.332}, "sites": [["Mn", "4a", 0, 0, 0], ["V", "16e", 0.3902, 0.3902, 0.3902], ["Se", "16e", 0.137, 0.137, 0.137], ["Se", "16e", 0.6271, 0.6271, 0.6271]], "relaxed_in": "r²SCAN", "starting_structure": "a calculated one from the Alexandria database"}, "ground_state": {"method": "r²SCAN", "program": "dft", "energy_above_hull_meV_per_atom": 0, "magnetic_order": "ferromagnetic"}, "notes_on_the_results": {"notes": ["Of the 1.36 that the ions add to the mean permittivity, 0.84 comes from the vibration at 215 cm⁻¹ (kinetic energy 75% V and 23% Se), 0.29 from that at 249 cm⁻¹ (54% Mn and 46% Se) and 0.13 from that at 141 cm⁻¹ (84% Se and 16% V). The polar vibrations' mean frequency, weighted by what each adds and taken over inverse squares, is 206 cm⁻¹.", "The lowest optical vibration's kinetic energy is 77% Se and 23% V, and the highest one's 72% V and 28% Se.", "Where the gap without exact exchange is narrow or closed, as it is here, HSE06's electronic permittivity can be far off.", "Whether it has a gap depends on its magnetic state, since it is a metal in at least one other that was tried.", "For comparison, the crystal was relaxed again and calculated wholly in PBEsol, with a U of 3.9 eV on Mn and 2.4 eV on V. Its volume there is 1.8% smaller. Its gap on the k-mesh is then 0.50 eV. That gives a mean electronic permittivity of 20.07 and a static one of 21.4, with the lowest vibration at 79 cm⁻¹. That relaxation, and any run in PBEsol with phonons or Berry phases, count in this record's times, but not in its values.", "The remaining notes are on the crystal's structure and ground state.", "Without a U, the gap in r²SCAN of a compound with moments on an open d shell can be several times too narrow."]}, "run_times": {"this_property": ["r²SCAN finite-difference Γ-point phonons with their ground state (13 atoms, 5×5×5 k-mesh, spin-polarised): 4.8 min on 16 vCPUs (Intel Xeon).", "r²SCAN single point with Berry-phase polarisation, 2 runs (13 atoms, 5×5×5 k-mesh, spin-polarised): 36 to 78 s each on 4 vCPUs (Intel Xeon).", "r²SCAN single point with Berry-phase polarisation, 6 runs (13 atoms, 5×5×5 k-mesh, spin-polarised): 20 to 42 s each on 16 vCPUs (Intel Xeon), summing to 3.0 min.", "HSE06 single point (13 atoms, 3×3×3 k-mesh, spin-polarised): 61 s on 16 vCPUs (Intel Xeon).", "HSE06 DFPT permittivity and Born charges with their ground state (13 atoms, 3×3×3 k-mesh, 6×6×6 k-mesh for the field's response in a reduced basis, 2×2×2 k-mesh for the exact exchange in that response, spin-polarised): 19 min on 32 vCPUs (Intel Xeon).", "PBEsol+U single point, 14 runs (13 atoms, spin-polarised): from 9 s (3×3×3 k-mesh, light settings) to 44 s (4×4×4 k-mesh) on 4 vCPUs (AMD EPYC), summing to 5.5 min.", "PBEsol+U search for the lowest filling of the orbitals, 2 runs (13 atoms, 2×2×2 k-mesh, spin-polarised, light settings): 6 s to 2.5 min each on 4 vCPUs (AMD EPYC).", "PBEsol+U relaxation (13 atoms, 4×4×4 k-mesh, spin-polarised, 6 steps): 25 s on 4 vCPUs (AMD EPYC).", "PBEsol+U single point with band energies, 2 runs (13 atoms, 5×5×5 k-mesh, spin-polarised): 32 s (bands at 19 k-points) and 39 s (bands at 33 k-points) on 4 vCPUs (AMD EPYC).", "PBEsol+U DFPT Γ-point phonons, permittivity and Born charges with their ground state (13 atoms, 5×5×5 k-mesh, further k-points of its own for the field's response, spin-polarised): 3.1 min on 16 vCPUs (Intel Xeon).", "Together these used 14 vCPU-hours."]}}